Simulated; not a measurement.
{"property": "core-level binding energies and their shifts (XPS)", "surface": "bare TiN(100)", "species": "EtI (iodoethane), adsorbed whole. Its I is bonded to 1 Ti of the surface.", "structure_from": "r²SCAN+rVV10 in our DFT code relaxed it, after a search with a learned potential. It's the lowest structure found in which the adsorbate stays whole, and its reactions, which may lead lower, weren't searched for. In that functional it lies at -0.71 eV from the clean slab and the free adsorbate.", "series": ["Core levels after adsorption of ethyl compounds, EtX, on bare TiN(100), changing the head group X", "Core levels after adsorption of EtI on the metals, nitrides and oxides that meet in selective deposition, changing the surface"], "slab": "The slab was cut from the bulk crystal, with 4 atomic layers. The lowest 2 are held at the bulk's places. Here its cell has 52 Ti, 52 N, 2 C, I and 5 H in all, on 1.16 nm², which makes 0.86 of the added species per nm².", "definition": "A binding energy is the energy that takes one electron out of that atom's core shell, with the other electrons relaxed and the nuclei held, as in the main line of an X-ray photoelectron spectrum (XPS). It counts from the Fermi level. For a shift from a gas, the clean face's work function is added. A shift is this line less the other, so that a positive one is a higher binding energy. Its initial-state part is the change in the depth of the shell's Kohn–Sham level without a hole, and its final-state part is the rest, which is negative where the hole is better screened. Satellites, multiplets and vibrations are left out.", "method": "Plane-wave PAW DFT in VASP 6.6.1, in r²SCAN, RPBE and PBEsol, all on that one structure, with a cutoff of 450 eV, real-space projectors, Gaussian smearing of 0.15 eV, a Γ-centred 3×3 mesh, and the Coulomb kernel cut off across the vacuum. The PAW files are Ti_sv, N_GW, C, I and H. Each energy is the difference of two self-consistent total energies, with and without the hole (ΔSCF). The hole is spherical and has no spin, and the rest of the core is frozen. The runs have no spin. The electron goes to the Fermi level. Our own classical correction, for a charge and its mirror image with the calculated dipole, takes out the repulsion of the hole's periodic images. Charges are Bader's, from critic2, and count the hole's own. They're only a rough guide to a shift, since a hole makes its atom's basin swell, and the border between two atoms of one element moves easily. So a species' gain of Bader electrons overstates what the hole draws from the slab, most of all where its atom is bonded to the surface. A bond here is a distance within about 0.4 Å of the sum of two covalent radii.", "scale": "The calculation gives only differences, so each functional is made to match one measured line of each element, which no shift depends on: I 3d5/2 at 627.56 eV in HI gas (as given by Beach, 1985); C 1s at 290.84 eV in CH4 gas (as given by Wang and Chong, 2025); Ti 2p3/2 at 453.8 eV from the Fermi level in titanium (as given by the X-Ray Data Booklet); N 1s at 405.52 eV in NH3 gas (as given by Jana and Herbert, 2023).", "known_errors": "Our lab check was on faces of metals, clean and with atoms or small molecules. r²SCAN missed 19 measured shifts of the substrate's own top atoms by 0.07 eV on average, or 20% of their mean size (RPBE by 0.06 eV and PBEsol by 0.06 eV), and by 0.1 at most, and had the right sign in 15 of the 15 of 0.2 eV or more. It missed 34 binding energies by 0.20 eV on average, or 0.05% (RPBE by 0.26 eV and PBEsol by 0.27 eV), and by 0.7 at most. In a change of those from one species or surface to another it missed by 0.29 eV, or 23% of the changes' mean size. That met our own marks. It had no case like this one, with such a species on this sort of substrate, so these values' errors may be larger. The scale of Ti is set in a metallic crystal, and carries over to other materials less well. On such scales r²SCAN's binding energies of gases were off from measurements by -0.1 to +0.1 eV for Sn, -1.2 to -0.3 eV for Ti, -1.1 to -0.3 eV for Cr, +0.3 to +0.4 eV for Fe and +0.2 to +0.9 eV for Co (at most 0.3%), and no other element was tested. A distance between such a line and another element's has that error too, and shifts between like compounds should be surer. On the molecules by which we chose the PAW files, r²SCAN's shifts differed on average from those of all-electron PySCF, whose whole core relaxes, by 0.05 eV for I (1%; 3 molecules; 0.32 eV in the final-state part alone), 0.05 eV for C (1%; 10 molecules; 0.03 eV in the final-state part alone), 0.09 eV for Ti (3%; 3 molecules; 0.10 eV in the final-state part alone) and 0.04 eV for N (1%; 8 molecules; 0.02 eV in the final-state part alone). In tests on Al, Cu or Ru, a line moved by 0.02 eV on average and 0.07 at most with the holes twice as far apart, at the same coverage (6 holes, in PBEsol); by 0.01 eV on average and 0.02 at most with a finer k-mesh (6 holes, in PBEsol); by 0.04 eV on average and 0.14 at most with a cutoff of 600 eV and exact projectors (6 holes, in r²SCAN). At the top of a tall species the holes' distance moved one by 0.11 eV. No thicker slab of a metal was tested. No shift of a surface species from a free molecule was checked against measurements, and such a one also has the error of the face's vacuum level. The lines are for this coverage, and include the field of the species in the other cells. In three PBEsol tests outside metals, a quarter of the coverage moved a line by 0.14 to 0.37 eV, or 14 to 27% of the species' change to the vacuum level. A line also depends on its structure: bonds 0.02 Å shorter moved one molecule's Hf 4f by 0.22 eV.", "substrate": {"about": "Its own lines are of a hole in a supercell of 128 atoms of the bulk crystal, at the slab's calculated lattice. The scales' crystals have lattices of their own, so even a pure metal's line can differ a little from the one that sets its scale.", "binding_energy_eV": {"Ti 2p3/2": {"r²SCAN": 454.73, "RPBE": 454.75, "PBEsol": 454.76}, "N 1s": {"r²SCAN": 397.22, "RPBE": 397.22, "PBEsol": 397.43}}, "clean_face's_work_function_eV": {"r²SCAN": 2.71, "RPBE": 2.63, "PBEsol": 2.91}, "work_function_with_the_species_in_r²SCAN_eV": 2.45}, "lines": [{"line": "I 3d5/2", "atom": "I1", "which_is": "I in EtI, bonded to C, and to Ti of the surface", "atoms_like_it_with_itself": 1, "bond_lengths_ang": {"C": [2.18], "surface Ti": [3.07]}, "height_over_the_clean_face's_outermost_heavy_atom_ang": 3.0, "binding_energy_eV": {"r²SCAN": 620.78, "RPBE": 620.72, "PBEsol": 620.74}, "shifts": [{"from": "free EtI's I bonded to C", "eV": {"r²SCAN": -2.84, "RPBE": -3.0, "PBEsol": -2.74}, "initial-state_part_in_r²SCAN_eV": 0.58, "final-state_part_in_r²SCAN_eV": -3.42}], "in_r²SCAN": {"bader_charge_without_and_with_the_hole_e": [-0.06, 0.11], "species'_gain_of_bader_electrons_with_the_hole": 0.99, "correction_for_the_hole's_images_already_included_eV": 0.0}}, {"line": "C 1s", "atom": "C2", "which_is": "C in EtI, bonded to 2 H, C and I", "atoms_like_it_with_itself": 1, "bond_lengths_ang": {"H": [1.09, 1.09], "C": [1.51], "I": [2.18]}, "height_over_the_clean_face's_outermost_heavy_atom_ang": 3.3, "binding_energy_eV": {"r²SCAN": 285.13, "RPBE": 285.08, "PBEsol": 285.2}, "shifts": [{"from": "free EtI's C bonded to 2 H, C and I", "eV": {"r²SCAN": -3.8, "RPBE": -3.8, "PBEsol": -3.56}, "initial-state_part_in_r²SCAN_eV": 0.2, "final-state_part_in_r²SCAN_eV": -4.0}], "in_r²SCAN": {"bader_charge_without_and_with_the_hole_e": [-0.18, -1.08], "species'_gain_of_bader_electrons_with_the_hole": 1.13, "correction_for_the_hole's_images_already_included_eV": 0.0}}, {"line": "C 1s", "atom": "C3", "which_is": "C in EtI, bonded to 3 H and C", "atoms_like_it_with_itself": 1, "bond_lengths_ang": {"H": [1.09, 1.09, 1.1], "C": [1.51]}, "height_over_the_clean_face's_outermost_heavy_atom_ang": 3.3, "binding_energy_eV": {"r²SCAN": 286.3, "RPBE": 286.16, "PBEsol": 286.11}, "shifts": [{"from": "free EtI's C bonded to 3 H and C", "eV": {"r²SCAN": -2.09, "RPBE": -2.24, "PBEsol": -2.09}, "initial-state_part_in_r²SCAN_eV": 0.31, "final-state_part_in_r²SCAN_eV": -2.4}], "in_r²SCAN": {"bader_charge_without_and_with_the_hole_e": [0.01, -1.14], "species'_gain_of_bader_electrons_with_the_hole": 0.75, "correction_for_the_hole's_images_already_included_eV": -0.01}}, {"line": "Ti 2p3/2", "atom": "Ti4", "which_is": "surface Ti bonded to 5 N, and to I of the species", "atoms_like_it_with_itself": 1, "bond_lengths_ang": {"N": [2.04, 2.12, 2.12, 2.13, 2.13], "species I": [3.07]}, "height_over_the_clean_face's_outermost_heavy_atom_ang": -0.1, "binding_energy_eV": {"r²SCAN": 454.81, "RPBE": 454.82, "PBEsol": 454.82}, "shifts": [{"from": "the substrate's own line", "eV": {"r²SCAN": 0.09, "RPBE": 0.06, "PBEsol": 0.06}, "initial-state_part_in_r²SCAN_eV": 0.18, "final-state_part_in_r²SCAN_eV": -0.09}], "in_r²SCAN": {"bader_charge_without_and_with_the_hole_e": [1.81, 1.43], "correction_for_the_hole's_images_already_included_eV": 0.0}}], "agreement_of_the_functionals": {"shifts_whose_sign_they_agree_on": 3, "shifts_whose_sign_they_disagree_on": 0, "other_shifts_within_0.1_eV_of_zero_in_one_or_more": 1, "their_mean_span": "0.17 eV, or 8% of the shifts' mean size"}, "clean_face's_top_atoms'_binding_energies_in_r²SCAN_eV": ["Ti bonded to 5 N, 0.2 Å deep: 454.80", "Ti bonded to 6 N, 2.2 Å deep: 454.55"], "structure": {"about": "In Å, with z along the outward normal. The atoms with lines are numbered, and the rest of the species and the slab's nearest atoms follow.", "cell_ang": [[10.77, 0.0, 0.0], [0.0, 10.77, 0.0], [0.0, 0.0, 21.0]], "atoms": ["I1 0.00 0.00 0.00", "C2 1.07 -1.87 0.38", "C3 2.56 -1.67 0.32", "Ti4 0.05 -0.06 -3.07", "H 2.92 -1.04 1.13", "H 2.88 -1.20 -0.62", "H 3.05 -2.65 0.38", "H 0.71 -2.20 1.35", "H 0.69 -2.51 -0.41", "N 0.06 -0.06 -5.11", "N -2.03 -0.48 -2.99", "N -0.36 2.02 -2.97", "N 2.14 0.36 -2.98", "N 0.47 -2.14 -2.97", "Ti 2.55 -1.72 -3.13", "N 4.62 -1.30 -2.97", "Ti -2.00 -0.47 -5.13", "Ti -0.35 2.00 -5.12", "Ti 0.47 -2.12 -5.12", "Ti 2.12 0.35 -5.12", "Ti 1.72 2.43 -3.12", "Ti -2.43 1.60 -3.12", "Ti -1.60 -2.55 -3.12", "Ti 0.88 -4.21 -3.13", "Ti 4.20 0.77 -3.13", "N 2.96 -3.79 -2.96"]}, "run_times": ["the ground state of a slab in VASP, in PBEsol and then RPBE and then r²SCAN (112 atoms): 2,082 s on 16 vCPUs (Intel Xeon).", "a core hole of a slab in VASP, in PBEsol and then RPBE and then r²SCAN, 4 runs (112 atoms): 3,320 to 12,374 s each on 16 vCPUs (AMD EPYC)."]}